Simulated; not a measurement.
{"formula": "ReI3", "space_group": "P2_1/m", "property": "point defect", "of": {"defect": "F on I's site", "site": ["I", "2e", 0.4613, 0.25, 0.5634]}, "method": {"name": "r²SCAN+rVV10 supercell at one k-point, searched from several starting structures in PBEsol, corrected for its size, and set against HSE06's band edges", "program": "VASP 6.6.1, with our DFT code for the band edges and the permittivity, and pydefect 0.10.1 for the correction"}, "notes": ["An electron that might trap itself beside it wasn't sought. Only the nearest neighbours are listed, so longer bonds may be left out."], "caution": "Some of these results are doubtful; see the notes after them.", "structure": {"cell": {"a": 8.826, "b": 11.366, "c": 9.31, "beta": 109.68}, "sites": [["Re", "2e", 0.1743, 0.25, 0.364], ["Re", "4f", 0.1697, 0.1411, 0.1385], ["I", "2e", 0.1546, 0.25, 0.8694], ["I", "2e", 0.4613, 0.25, 0.5634], ["I", "2e", 0.8909, 0.25, 0.3932], ["I", "4f", 0.1535, 0.5907, 0.9832], ["I", "4f", 0.1719, 0.0082, 0.3868], ["I", "4f", 0.4758, 0.0899, 0.1947]], "relaxed_in": "r²SCAN+rVV10", "starting_structure": "a calculated one from the Materials Project"}, "values": {"host_band_gap_eV": 1.33, "stable_charges": [0], "transition_levels": [], "formation_energy_with_fermi_level_at_valence_band_top_eV": {"0": 0.32}, "formation_energy_with_fermi_level_in_mid_gap_eV": 0.32, "growth_for_these_energies": {"chemical_potentials_from_elements_at_0_K_eV": {"F": -2.85, "I": -0.1}, "in_equilibrium_with": ["elemental Re", "solid ReF₄ from our own calculations"]}}, "ground_state": {"method": "r²SCAN+rVV10", "program": "our DFT code", "energy_above_hull_meV_per_atom": 0, "magnetic_order": "none"}, "notes_on_the_results": {"notes": ["Charges from +2 to −2 were calculated, in a supercell of 48 atoms whose images lie 10.5 Å apart. There, at one mean-value k-point, away from Γ, VASP relaxed 16 defect structures with PBEsol, and then, with r²SCAN+rVV10, the best at each charge that the defect held. A relaxation stops, often at its first step in the second functional, once it is predicted to gain under 4 meV more in the first or 8 meV in the second, and that gain is counted. One that runs out of steps may have up to 50 meV left. The size correction (after Kumagai and Oba) uses a static permittivity of 6.1 to 7.9 by axis. Of three sites it is on the one that is lowest at a charge of 0, by 0.27 and 0.51 eV in PBEsol. Its other charges were started only there, and on another site its levels may differ. Of the six sites that I has, only three were calculated.", "Aligned by the mean electrostatic potential, HSE06's valence-band top lies 0.36 eV below r²SCAN+rVV10's, and its conduction-band bottom 0.03 eV above r²SCAN+rVV10's, whose gap is 0.94 eV with the supercell's settings. These values leave out spin–orbit coupling, which narrows the ground state's gap by 0.05 eV. Unless it is said below, a deep level stays put while those edges move, so its depth changes by that edge's shift.", "The defect is neutral at every Fermi level, with no level in the gap.", "At a charge of 0, it has 1 Re at 1.91 Å, where I had 1 Re at 2.59 Å, and lies 0.7 Å off the site.", "By these energies the crystal can't form from I₂ at 1000 K and 1 bar (−1.06 eV for I), so the growth that needs the least of that gas is taken, whether or not it is the best.", "The remaining notes are on the crystal's structure and ground state.", "At its size, the gap in r²SCAN+rVV10 is typically 20 to 40% too narrow, by our tests, and can be under half the real one."], "on_the_method": {"known_error": "This sort of defect wasn't checked systematically, but donors' levels deeper than 0.1 eV were 0.4 eV from measured ones on average, and anion vacancies' 0.6 eV; formation energies were 0.5 eV off for Schottky and Frenkel pairs, nearly all in halides, and a like calculation of neutral oxygen vacancies was 0.8 eV off."}}, "run_times": {"this_property": ["Our DFT code, r²SCAN single point (24 atoms, 12 k-points): 35 s on 4 vCPUs (AMD EPYC).", "Our DFT code, r²SCAN single point (24 atoms, 48 k-points): 25 s on 16 vCPUs (AMD EPYC).", "Our DFT code, r²SCAN single point with band energies, 3 runs (24 atoms): from 20 s (24 k-points, bands at 4 k-points) to 80 s (36 k-points, bands at 71 k-points) on 16 vCPUs (AMD EPYC), summing to 2.1 min.", "Our DFT code, HSE06 single point with band energies (24 atoms, 8 k-points, bands at 3 k-points): 5.8 min on 32 vCPUs (AMD EPYC).", "Our DFT code, HSE06 single point (24 atoms, 8 k-points): 5.7 min on 32 vCPUs (AMD EPYC).", "Our DFT code, r²SCAN DFPT Γ-point phonons, permittivity and Born charges with their ground state (24 atoms, 36 k-points, further k-points of its own for the field's response): 5.8 min on 16 vCPUs (AMD EPYC).", "pydefect, finite-size charge corrections, 11 runs: 2 to 3 s each on 4 vCPUs (AMD EPYC), summing to 30 s.", "Its runs, timed or not, include those on the perfect crystal, and any on an element, but not those behind its hull of competing phases."]}}